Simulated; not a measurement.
{"formula": "CuV2O6", "space_group": "C2/c", "property": "Bader charges", "method": {"name": "r²SCAN+U (U = 3 eV on Cu and 1 eV on V), with Bader's analysis of the density", "program": "our DFT code", "known_error": "In our tests on over 100 crystals, our DFT code's and VASP's mean charges of an element differed by 0.01 e in the median, and by about 0.3 e at most, in perchlorates, where our DFT code's match a calculation with all the electrons."}, "notes": ["Sites are numbered by element in the order of the structure's list, and are given only where an element's atoms differ by 0.05 e or more.", "A Bader charge is not an oxidation state: in a salt it's usually smaller, and in an alloy it also counts how the atoms share the space.", "Our own script averages the atoms' charges, and gives any maximum of the density on a bond between two like atoms of a non-metal or metalloid to those atoms.", "The remaining notes are on the crystal's structure and ground state.", "In our tests on ten oxides and oxychlorides of divalent Cu, the gap in r²SCAN with a U missed measured ones by 0.4 eV on average, and was from 1.0 too narrow to 0.4 too wide.", "r²SCAN+U can choose the wrong magnetic order, or give one to a crystal that really has none."], "caution": "The crystal's structure or ground state is in some doubt; see the notes after the results.", "structure": {"cell": {"a": 9.692, "b": 8.643, "c": 5.917, "beta": 107.51}, "sites": [["Cu", "4e", 0, 0.0791, 0.25], ["V", "8f", 0.1991, 0.4096, 0.2299], ["O", "8f", 0.1203, 0.0847, 0.6781], ["O", "8f", 0.1371, 0.4888, 0.9407], ["O", "8f", 0.1439, 0.2283, 0.225]], "relaxed_in": "r²SCAN+U (U = 3 eV on Cu and 1 eV on V)", "starting_structure": "a calculated one from the Alexandria database"}, "values": {"mean_charges_e": {"Cu": 1.35, "V": 2.32, "O": -1.0}, "charges_of_unlike_sites_e": {"O1": -0.97, "O2": -1.05, "O3": -0.97}, "mean_basin_volumes_Å3": {"Cu": 9.3, "V": 7.4, "O": 15.5}}, "ground_state": {"method": "r²SCAN+U", "program": "our DFT code", "energy_above_hull_meV_per_atom": 7, "magnetic_order": "antiferromagnetic", "kind_of_order_is_decided_in_this_method": false}, "notes_on_the_results": {"notes": ["The remaining notes are on the crystal's structure and ground state.", "The crystal lies 7 meV per atom above another structure of this formula, one from the Materials Project in space group P-1.", "The magnetic order is undecided, since the lowest states are too close to rank with confidence.", "The gap depends on the order: in r²SCAN+U and on the same k-points, another state, with a net moment of 1.0 μB per formula unit, has a gap that is 0.12 eV narrower."]}, "run_times": {"this_property": ["Our DFT code, r²SCAN+U single point with Bader charges (18 atoms, 180 k-points, spin-polarised): 36 s on 16 vCPUs (AMD EPYC)."]}}